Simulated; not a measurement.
{"material": "amorphous Ho₀.₆Hf₀.₄O₁.₇ on GaN", "family": "amorphous insulators on GaN and silicon carbide", "design": {"channel": "GaN", "host": "Ho", "guest": "Hf", "share": 0.4, "nitrogen": 0}, "what": "one cell of amorphous Ho₀.₆Hf₀.₄O₁.₇", "formula": "Hf15Ho22O63", "method": "Quenched from the melt with the learned potential PET-MAD, which also gave the vibrations, and relaxed with its cell in r²SCAN (our DFT code). The gap with vibrations is from one snapshot, so its difference from the gap at rest is noisy. A gap is at Γ. It passes over one filled level for every 20 anions, and up to as many empty ones that are spread over fewer than ten atoms. The optical permittivity is from r²SCAN in VASP.", "check_against_measurements": {"summary": "Barriers for holes were compared with 18 photoemission values from three groups, mostly of simple oxides on GaN. A change of insulator within one group's values was 0.63 eV off, against 1.03 eV for predicting no change, but among the metal oxides alone it was hardly better than predicting no change. Barriers for electrons failed the same check (1.6 eV off, no better than no change), and oxynitrides, the interface's own dipole and the other properties are unchecked.", "properties": {"barrier for holes": {"bar": "missed, with an error in a change of 0.63 eV, where 0.5 was allowed and predicting no change gives 1.03", "least_change_taken_as_resolved": "0.65 eV"}}, "failed": {"barrier for electrons": "an error in a change of 1.63 eV, against a bar of 0.50 and 1.60 for predicting no change"}}, "known_limit": "Against 12 measured cases on GaN and SiC, ten of this method's conduction edges were within about 0.8 eV, as often high as low. MgO's was about 3 eV too low, and that of an oxide of Al and Ti 1.5 eV too high. So a change in the barrier for electrons between insulators was no better than predicting none. Where our DFT code holds a lanthanide's 4f shell in the core, it uses pslibrary's PAW files with an added f projector. That projector was set by agreement with VASP, so a repeat in VASP isn't wholly independent.", "caveats": ["The learned potential treated Ho as Y. DFT has Ho with its 4f shell in the core, so the edges leave out any 4f levels.", "By our own rule, a cell is partly crystallised if its cations' strongest Bragg peak is over half a perfect crystal's. Glassy ones have 0.15 to 0.4 of it, and some lie between.", "The hybrid's gaps of these glasses can miss those of real films by about 2 eV either way. Silica's is 9.9 eV against a measured 8.9 (Afanas'ev and Stesmans, 2000), and MgO's barriers on GaN are 2.3 eV for holes and 0.1 for electrons, against a measured 1.2 and 2.8 (Supardan and colleagues, 2019)."], "quench_ps": 14.1, "partly_crystallised": false, "density_g_cm3": 8.663, "optical_permittivity_zz": 3.902, "gap_ev": {"r2scan": 4.378, "hse06": 5.366, "dielectric_dependent_pbe0": 6.16, "dielectric_dependent_pbe0_with_vibrations": 5.955}, "cations": {"Hf": {"anions_around": 5.867, "median_bond_angstrom": 2.071}, "Ho": {"anions_around": 6.455, "median_bond_angstrom": 2.279}}, "largest_force_left_ev_angstrom": 0.044, "structure_from_learned_potential": {"lattice_angstrom": [[11.275, 0.0, 0.0], [0.0, 11.275, 0.0], [0.0, 0.0, 11.275]], "sites_fractional": [["O", 0.1848, 0.7251, 0.8496], ["Ho", 0.2164, 0.5042, 0.4324], ["O", 0.2652, 0.1015, 0.6684], ["O", 0.9222, 0.3022, 0.8285], ["Ho", 0.8571, 0.6504, 0.8952], ["Ho", 0.5647, 0.1651, 0.791], ["O", 0.1532, 0.3039, 0.3803], ["Ho", 0.4219, 0.5328, 0.1895], ["O", 0.7278, 0.6673, 0.0586], ["O", 0.6662, 0.3118, 0.739], ["Hf", 0.0642, 0.912, 0.3384], ["O", 0.6195, 0.9986, 0.5073], ["O", 0.3974, 0.1839, 0.3841], ["O", 0.6585, 0.7833, 0.3181], ["O", 0.4693, 0.993, 0.7412], ["Hf", 0.1404, 0.6561, 0.6942], ["Hf", 0.1408, 0.9584, 0.6325], ["Ho", 0.4075, 0.5343, 0.6834], ["O", 0.4305, 0.9264, 0.3792], ["Ho", 0.3105, 0.3369, 0.9734], ["O", 0.279, 0.6421, 0.5687], ["O", 0.3194, 0.3976, 0.5636], ["Ho", 0.7159, 0.4247, 0.5947], ["Hf", 0.6085, 0.8044, 0.0751], ["O", 0.9333, 0.8014, 0.3759], ["O", 0.5136, 0.9355, 0.1633], ["O", 0.1779, 0.4861, 0.7362], ["O", 0.5378, 0.4967, 0.539], ["O", 0.7147, 0.0382, 0.7547], ["Ho", 0.4147, 0.047, 0.545], ["Ho", 0.0325, 0.161, 0.1527], ["O", 0.2265, 0.8232, 0.3362], ["Hf", 0.7305, 0.4926, 0.1317], ["O", 0.2277, 0.0962, 0.1976], ["O", 0.134, 0.0243, 0.4691], ["O", 0.6568, 0.1068, 0.2558], ["O", 0.97, 0.6313, 0.733], ["O", 0.0732, 0.7998, 0.5967], ["O", 0.8882, 0.3589, 0.533], ["Ho", 0.0691, 0.858, 0.9664], ["Ho", 0.5749, 0.836, 0.7206], ["Hf", 0.7618, 0.3588, 0.8835], ["Hf", 0.5987, 0.6384, 0.4129], ["O", 0.1081, 0.531, 0.2764], ["O", 0.6217, 0.8597, 0.913], ["O", 0.4544, 0.2249, 0.6206], ["Ho", 0.7872, 0.9927, 0.9461], ["O", 0.9988, 0.677, 0.0318], ["Ho", 0.9896, 0.427, 0.6905], ["Ho", 0.3226, 0.926, 0.195], ["O", 0.8721, 0.5614, 0.2233], ["O", 0.0521, 0.8764, 0.1636], ["O", 0.4124, 0.645, 0.3526], ["O", 0.9826, 0.0634, 0.3028], ["O", 0.9214, 0.2868, 0.2961], ["O", 0.6037, 0.5456, 0.2551], ["O", 0.7836, 0.5041, 0.77], ["Ho", 0.0592, 0.5058, 0.0992], ["Hf", 0.4639, 0.3289, 0.4701], ["O", 0.3853, 0.3792, 0.7993], ["O", 0.9702, 0.0735, 0.9888], ["O", 0.0432, 0.5543, 0.5252], ["Hf", 0.7567, 0.224, 0.3425], ["O", 0.8247, 0.1203, 0.4714], ["O", 0.7021, 0.1854, 0.9496], ["Ho", 0.5795, 0.2269, 0.0953], ["O", 0.0951, 0.2665, 0.6464], ["Hf", 0.2695, 0.2816, 0.6929], ["Ho", 0.0305, 0.148, 0.8127], ["O", 0.3661, 0.4133, 0.3382], ["O", 0.756, 0.9009, 0.1202], ["O", 0.304, 0.8853, 0.5958], ["O", 0.4408, 0.1642, 0.9471], ["O", 0.7655, 0.8301, 0.626], ["Ho", 0.3184, 0.0316, 0.8637], ["O", 0.9655, 0.041, 0.6494], ["O", 0.442, 0.6863, 0.8085], ["Hf", 0.3349, 0.6989, 0.9481], ["O", 0.8675, 0.4625, 0.0055], ["Ho", 0.8789, 0.7584, 0.1854], ["O", 0.28, 0.543, 0.0273], ["O", 0.7651, 0.5854, 0.4741], ["O", 0.6408, 0.3066, 0.4469], ["O", 0.892, 0.8428, 0.8922], ["O", 0.1364, 0.9723, 0.8165], ["Ho", 0.8997, 0.7131, 0.5514], ["Hf", 0.3507, 0.7759, 0.4625], ["Ho", 0.9418, 0.4701, 0.3754], ["Hf", 0.7877, 0.0051, 0.6029], ["O", 0.292, 0.8735, 0.0021], ["Hf", 0.279, 0.2596, 0.2644], ["O", 0.1559, 0.3191, 0.1143], ["O", 0.6277, 0.4137, 0.002], ["O", 0.2097, 0.214, 0.8632], ["O", 0.518, 0.7436, 0.5441], ["O", 0.7091, 0.3295, 0.2025], ["Hf", 0.6008, 0.9506, 0.329], ["O", 0.4097, 0.3241, 0.1392], ["Ho", 0.0144, 0.1868, 0.4711], ["O", 0.4563, 0.701, 0.0834]]}, "structure_after_r2scan": {"lattice_angstrom": [[11.217, 0.082, 0.113], [0.082, 11.316, 0.144], [0.113, 0.144, 11.048]], "sites_fractional": [["O", 0.1846, 0.7289, 0.8517], ["Ho", 0.2276, 0.5205, 0.4297], ["O", 0.262, 0.102, 0.6684], ["O", 0.9151, 0.2978, 0.8257], ["Ho", 0.8507, 0.6614, 0.8925], ["Ho", 0.5656, 0.166, 0.7918], ["O", 0.1424, 0.3161, 0.3832], ["Ho", 0.4226, 0.5304, 0.1851], ["O", 0.7312, 0.6672, 0.0666], ["O", 0.6536, 0.3224, 0.7397], ["Hf", 0.061, 0.9061, 0.3445], ["O", 0.6206, 0.9869, 0.5107], ["O", 0.3908, 0.1861, 0.3882], ["O", 0.6534, 0.7778, 0.3059], ["O", 0.4699, 0.9954, 0.745], ["Hf", 0.1392, 0.6548, 0.7003], ["Hf", 0.1419, 0.9533, 0.6353], ["Ho", 0.4113, 0.5335, 0.6851], ["O", 0.4312, 0.9296, 0.3794], ["Ho", 0.3078, 0.3356, 0.973], ["O", 0.2809, 0.644, 0.5755], ["O", 0.3179, 0.4032, 0.5642], ["Ho", 0.7182, 0.4226, 0.5873], ["Hf", 0.6099, 0.8033, 0.0786], ["O", 0.9224, 0.8027, 0.3812], ["O", 0.5145, 0.9399, 0.1594], ["O", 0.1713, 0.4844, 0.7461], ["O", 0.5369, 0.4929, 0.5367], ["O", 0.717, 0.0423, 0.7553], ["Ho", 0.4138, 0.0478, 0.5473], ["Ho", 0.0337, 0.1628, 0.1502], ["O", 0.2287, 0.8261, 0.336], ["Hf", 0.7372, 0.4902, 0.1322], ["O", 0.2281, 0.1035, 0.1953], ["O", 0.1386, 0.0237, 0.469], ["O", 0.6546, 0.1067, 0.2562], ["O", 0.9684, 0.6325, 0.7354], ["O", 0.0728, 0.7988, 0.5905], ["O", 0.8923, 0.3553, 0.53], ["Ho", 0.0663, 0.8595, 0.97], ["Ho", 0.5724, 0.8354, 0.7176], ["Hf", 0.7569, 0.3645, 0.8793], ["Hf", 0.5967, 0.6334, 0.41], ["O", 0.1247, 0.539, 0.2667], ["O", 0.6302, 0.8507, 0.9093], ["O", 0.4526, 0.2234, 0.6227], ["Ho", 0.7882, 0.9951, 0.9481], ["O", 0.9918, 0.6818, 0.0283], ["Ho", 0.9873, 0.4283, 0.6905], ["Ho", 0.3239, 0.9342, 0.196], ["O", 0.884, 0.5489, 0.2234], ["O", 0.0458, 0.8673, 0.1696], ["O", 0.4032, 0.6404, 0.3539], ["O", 0.9871, 0.06, 0.3036], ["O", 0.9245, 0.2772, 0.2902], ["O", 0.6019, 0.5387, 0.2548], ["O", 0.7868, 0.5049, 0.7574], ["Ho", 0.0648, 0.5136, 0.0917], ["Hf", 0.4637, 0.3284, 0.4704], ["O", 0.3831, 0.379, 0.7982], ["O", 0.9682, 0.0719, 0.9912], ["O", 0.0457, 0.5518, 0.523], ["Hf", 0.7579, 0.2198, 0.34], ["O", 0.8246, 0.1157, 0.4733], ["O", 0.6984, 0.188, 0.9483], ["Ho", 0.5777, 0.2299, 0.0959], ["O", 0.0934, 0.2677, 0.6474], ["Hf", 0.2668, 0.2823, 0.693], ["Ho", 0.0303, 0.1476, 0.8109], ["O", 0.3648, 0.4125, 0.3369], ["O", 0.7577, 0.8996, 0.1224], ["O", 0.3091, 0.8838, 0.6025], ["O", 0.4383, 0.167, 0.9486], ["O", 0.7666, 0.8217, 0.6377], ["Ho", 0.317, 0.0352, 0.8664], ["O", 0.9678, 0.042, 0.6498], ["O", 0.4449, 0.6881, 0.8058], ["Hf", 0.3371, 0.7043, 0.9487], ["O", 0.8666, 0.4701, 0.9948], ["Ho", 0.8775, 0.753, 0.191], ["O", 0.2824, 0.5463, 0.0239], ["O", 0.7596, 0.5882, 0.4746], ["O", 0.6416, 0.3034, 0.446], ["O", 0.8951, 0.8505, 0.8872], ["O", 0.1372, 0.9735, 0.8199], ["Ho", 0.897, 0.7027, 0.552], ["Hf", 0.3536, 0.7787, 0.4643], ["Ho", 0.9699, 0.4507, 0.3686], ["Hf", 0.7916, 0.9963, 0.6062], ["O", 0.2913, 0.8778, 0.0042], ["Hf", 0.2729, 0.2662, 0.267], ["O", 0.1519, 0.3246, 0.1151], ["O", 0.6249, 0.4196, 0.0045], ["O", 0.2061, 0.2131, 0.8674], ["O", 0.5188, 0.74, 0.5418], ["O", 0.7127, 0.3248, 0.197], ["Hf", 0.6032, 0.9477, 0.3266], ["O", 0.4069, 0.3262, 0.1388], ["Ho", 0.0132, 0.1808, 0.4751], ["O", 0.4573, 0.703, 0.0851]]}, "run_times": ["r²SCAN and HSE06 on the channel's crystal in our DFT code (4 atoms): 11 s on 16 vCPUs (Intel Xeon).", "melt, quench and vibrations of the glass with PET-MAD, 6 runs (100 atoms): 1,640 to 2,567 s each on 4 vCPUs (AMD EPYC).", "r²SCAN relaxation of the glass in our DFT code, 6 runs (100 atoms): 196 to 1,130 s each on 16 vCPUs (Intel Xeon).", "levels of the glass in our DFT code, once with HSE06 and twice with dielectric-dependent PBE0, 6 runs (100 atoms): 489 to 712 s each on 16 vCPUs (AMD EPYC, Intel Xeon).", "melt and quench of the insulator on the channel with PET-MAD, 10 runs (285 atoms): 786 to 1,831 s each on 16 vCPUs (AMD EPYC, Intel Xeon).", "r²SCAN relaxation of the stack in our DFT code, 10 runs (375 atoms): 547 to 1,899 s each on 16 vCPUs (AMD EPYC, Intel Xeon)."]}